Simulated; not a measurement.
{"property": "adsorption energy beyond DFT", "adsorbate": "H2O", "adsorbate_name": "water", "adsorbate_formula": "H2O", "surface": "dried amorphous SiO₂, with strained, exposed Si and 1.4 free OH per nm²", "series": ["Adsorption of the hydrides of C, N, O and F on dried amorphous SiO₂, with strained, exposed Si and 1.4 free OH per nm², changing the element", "Adsorption of water and the alcohols, ROH, on dried amorphous SiO₂, with strained, exposed Si and 1.4 free OH per nm², changing the group R", "Adsorption of OHx on dried amorphous SiO₂, with strained, exposed Si and 1.4 free OH per nm², changing the number of H", "Adsorption of oxidants on dried amorphous SiO₂, with strained, exposed Si and 1.4 free OH per nm², changing the oxidant", "Adsorption of H2O on amorphous SiO₂, changing how the surface is ended"], "definition": "The energy of the slab with one adsorbate, less those of the relaxed clean slab and the free adsorbate, so that a negative one means binding. It has no zero-point, thermal or spin–orbit term.", "slab": "The slab was cut from a glass that the learned potential PET-MAD-S 1.6 quenched from the melt, and that r²SCAN+rVV10 relaxed to zero stress. Its lower part is held, and the cut bonds there are capped with H or OH. That potential chose which silanols to condense, and annealed the top, and r²SCAN+rVV10 then chose among several forms. Its cell has 58 O, 29 Si and 8 H, and one adsorbate on one side, which is 0.69 per nm².", "structures": "A value beyond DFT is from single points on r²SCAN+rVV10's lattice and structures, and not at its own minimum. The structure with the adsorbate is the lowest found in which it stays whole, from poses that learned potentials proposed. Its O is bonded to 1 Si of the surface. It donates 1 hydrogen bond.", "methods": {"RPA": "Exact exchange and the RPA's correlation on PBEsol's orbitals, with PAW, cutoffs of 570 eV for the orbitals and 200 eV for the response, and the DFT code's own corrections for that cutoff and for the mesh. It takes the whole slab, without spin, in a cell 22 Å high, with the Γ point, and the free adsorbate in a box. rSE adds renormalised single excitations.", "CCSD(T)-corrected": "The slab's value in RPA+rSE, plus CCSD(T)'s less RPA+rSE's on the slab's atoms that lie round the adsorbate, which are cut alike from the clean slab. With H on their 13 cut bonds they make the cluster H14O12Si8. CCSD(T) is MP2, extrapolated from triple- and quadruple-zeta sets with half of the counterpoise correction, plus its difference from MP2 in the smaller set, with frozen cores, frozen natural orbitals and a tolerance of 1 meV. The sets are correlation-consistent, with diffuse functions on O. The cluster's RPA is extrapolated like its MP2, and its functionals take the larger set.", "the functionals": "Plane-wave PAW DFT, with a dipole correction and Gaussian smearing of 0.01 eV, extrapolated to none. r²SCAN+rVV10 relaxed the slabs at a cutoff of 570 eV with the Γ point. rev-vdW-DF2, RPBE-D3, HSE06-D3 and ωB97M-V are self-consistent single points on those structures, at 510 eV (570 for ωB97M-V). D3 is the dftd3 library's, with zero damping for RPBE and Becke–Johnson damping for HSE06. The free adsorbate is in a box, at Γ. The DFT code's cutoffs are the middle of a smooth edge, and its single points have its search for lower electronic states. The slab's runs have no spin, and that with the adsorbate was tested for a magnetic state."}, "known_errors": {"beyond DFT": "Against 14 measured energies of small molecules on hydroxylated silica, CCSD(T)-corrected erred by 0.43 eV (79%) on average, nearly all by binding too strongly, which missed our marks; r²SCAN+rVV10 erred by 0.51 eV (95%) in the same cases. All but one set a powder against the best site of one patch of glass, which is a hollow or a strained Si. In tests of convergence alone, a finer mesh or a higher response cutoff moved the RPA by 0.01 eV (1%) on average. A larger cluster moved the corrected value by 0.01 eV (1%). It also keeps the difference between RPA+rSE in plane waves and in Gaussians, which was 0.02 eV (2%) on average and 0.09 eV at most.", "the functionals": "Against 14 measured energies of small molecules on hydroxylated silica, r²SCAN+rVV10 failed our check. It missed them by 0.51 eV on average (95% of their mean), mostly binding too strongly, and changes between like cases by 0.30 eV (326%). The other methods' errors in the energies were 83% in rev-vdW-DF2, 78% in RPBE-D3, 101% in HSE06-D3 and 93% in ωB97M-V. All but one of those cases set a powder against the best site of a small patch of glass, which has deep hollows and strained Si. They leave out additions across a Si–O bond, by a rule made after the first results. On quartz, the one crystal, r²SCAN+rVV10's error was 5%. In 76 adsorptions of molecules on silicon and, less often, its oxide and nitride, mostly weak ones, the mean differences from our values corrected to CCSD(T) were 8% (0.05 eV) for r²SCAN+rVV10, 10% for rev-vdW-DF2, 12% for ωB97M-V, 15% for RPBE-D3 and 17% for HSE06-D3. In 70 random cases, two searches that were at least as thorough as this one differed by over 0.05 eV in five (by up to 1.2 eV, or about 50%), and in a sixth only one of them found a minimum with the molecule whole. So a lower structure is missed in a few per cent or more. In 25 cases, 1.3 to 2 times the area moved the energy by 0.02 eV on average (1%), and 0.19 at most. In 27 cases on nine crystalline faces, a slab half as thick again moved it by 0.01 eV on average (1%) and 0.08 at most, but on rutile TiO₂(110) the thickness moved it by up to 0.3 eV (12%). "}, "notes": ["This is one patch of 1.5 nm² of one glass, whose sites differ from each other and from other patches'. It has strained small rings, and hollows about 5 Å deep. Its two silanols are a vicinal pair, with no hydrogen bond. One top Si is strongly flattened, and may be unusually reactive.", "The energies here count from a higher, metastable form.", "In r²SCAN+rVV10 the search also met a lower product of a reaction, so the whole adsorbate is at best metastable."], "by_how_much_each_binds_more_than_that_CCSD(T)_value_percent": {"RPA+rSE": 4, "RPA": -8, "r²SCAN+rVV10": 10, "rev-vdW-DF2": -6, "RPBE-D3": -29, "HSE06-D3": 1, "ωB97M-V": 1}, "parts_of_RPA+rSE_eV": {"without_correlation": -0.35, "RPA_correlation": -0.6, "single_excitations": -0.12}, "the_cluster": {"adsorption_energy_on_it_alone_eV": {"r²SCAN+rVV10": -0.53, "ωB97M-V": -0.44, "Hartree–Fock": 0.14, "MP2": -0.42, "RPA": -0.29, "RPA+rSE": -0.45, "CCSD(T)": -0.4}, "the_slab's_CCSD(T)_value_with_r²SCAN+rVV10_in_place_of_RPA+rSE_eV": -1.01, "whole_counterpoise_correction_of_extrapolated_MP2_eV": 0.017, "largest_T1_diagnostic": 0.013, "structure": {"about": "In Å, with z along the outward normal. The cluster's last 13 H are its caps.", "adsorbate": ["O 0.00 0.00 0.00", "H -0.90 -0.36 0.02", "H 0.05 1.00 -0.06"], "cluster": ["O 2.54 -0.24 -4.42", "Si 1.19 3.58 -4.09", "Si 3.82 -1.22 -4.09", "Si 1.07 -0.92 -4.20", "O 1.44 -2.50 -4.14", "O 1.57 2.46 -3.00", "O 0.53 -0.48 -2.76", "O 3.58 -1.97 -2.70", "Si -0.27 -3.56 -1.79", "O 3.23 2.97 -1.00", "Si 2.75 -3.07 -1.78", "Si 1.93 2.09 -1.46", "Si 1.02 -0.86 -1.21", "O -1.50 -4.48 -1.18", "O -0.27 -2.09 -1.12", "O 2.22 -1.92 -0.72", "Si 4.85 2.97 -1.10", "O 1.34 -3.98 -1.75", "O 0.62 2.49 -0.51", "H 0.13 3.29 -0.69", "O 2.07 0.53 -1.13", "H 0.83 3.02 -5.41", "H 2.37 4.46 -4.30", "H 0.02 4.34 -3.59", "H 3.83 -2.30 -5.10", "H 5.09 -0.44 -4.13", "H 0.06 -0.78 -5.28", "H 0.99 -3.34 -4.29", "H -0.56 -3.74 -3.23", "H 3.79 -4.13 -1.88", "H -2.23 -4.85 -1.69", "H 5.16 2.71 -2.53", "H 5.57 4.20 -0.69", "H 5.39 1.90 -0.22"]}}, "run_times": ["r²SCAN+rVV10 and ωB97M-V on capped clusters or the free adsorbate, in a quadruple-zeta basis, in the DFT code (37 atoms): 11 s on one H200.", "r²SCAN+rVV10 and ωB97M-V on capped clusters or the free adsorbate, in a quadruple-zeta basis, in the DFT code (3 atoms): 3 s on 16 vCPUs (AMD EPYC).", "MP2 on capped clusters or the adsorbate, in triple- and quadruple-zeta bases, in the DFT code (37 atoms): 105 s on one H200.", "MP2 on capped clusters or the adsorbate, in triple- and quadruple-zeta bases, in the DFT code (3 atoms): 3 s on 16 vCPUs (AMD EPYC).", "the RPA on PBEsol's orbitals, for capped clusters or the adsorbate, in triple- and quadruple-zeta bases, in the DFT code (37 atoms): 104 s on one H200.", "the RPA on PBEsol's orbitals, for capped clusters or the adsorbate, in triple- and quadruple-zeta bases, in the DFT code (3 atoms): 4 s on 16 vCPUs (AMD EPYC).", "CCSD(T) on capped clusters or the free adsorbate, in a triple-zeta basis, in the DFT code (37 atoms): 34 s on one H200.", "CCSD(T) on capped clusters or the free adsorbate, in a triple-zeta basis, in the DFT code (3 atoms): 2 s on 16 vCPUs (AMD EPYC).", "the RPA on PBEsol's orbitals, in the DFT code (98 atoms): 79 s on one H200.", "the RPA on PBEsol's orbitals, in the DFT code (95 atoms): 72 s on one H100.", "the RPA on PBEsol's orbitals, for the free adsorbate, in the DFT code (3 atoms): 14 s on one H200."]}